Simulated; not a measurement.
{"material": "amorphous W₃₀Ni₂₅P₂₅Ta₂₀", "nominal_atomic_percent": {"Ni": 25.0, "P": 25.0, "Ta": 20.0, "W": 30.0}, "how_its_cells_were_made": "The learned potential PET-MAD-S 1.6 cooled 6 melts of about 99 atoms (starting temperature 2600 to 2900 K) at 29 to 32 K/ps, with its pressure corrected to DFT's, to 45% of their starting temperature, and then to 300 K in a few ps. VASP, in r²SCAN at one k-point, without spin, then relaxed each glass's atoms and volume at 0 K. So fast a quench leaves more disorder than a real glass has, and the composition may really crystallise or unmix.", "cell": "Number 6 of 6. One cell's values scatter about the glass's.", "atoms_in_the_cell": {"Ni": 26, "P": 26, "Ta": 20, "W": 31}, "structure": {"method": "A learned potential's quench, relaxed in r²SCAN by VASP.", "cubic_cell_side_angstrom": 11.352, "positions_angstrom": {"Ni": [[0.83, 7.37, 0.28], [4.12, 7.66, 7.82], [1.79, 2.73, 1.98], [9.67, 7.32, 10.95], [0.27, 1.68, 9.16], [9.28, 2.02, 7.72], [10.46, 5.82, 1.45], [0.03, 3.43, 0.4], [5.38, 9.69, 4.18], [0.22, 7.86, 4.77], [7.06, 5.59, 9.21], [10.21, 5.83, 4.03], [5.4, 9.7, 6.79], [6.12, 7.6, 0.47], [8.1, 5.15, 0.29], [9.38, 3.57, 1.8], [3.46, 0.18, 9.92], [0.72, 8.14, 7.2], [1.83, 0.29, 1.57], [10.92, 10.69, 1.2], [2.38, 4.45, 6.96], [3.02, 1.53, 3.53], [5.42, 9.83, 1.18], [1.1, 11.09, 10.51], [9.26, 0.47, 9.79], [10.8, 3.43, 4.47]], "P": [[2.92, 10.21, 0.18], [6.89, 3.77, 10.32], [10.37, 5.15, 10.78], [6.91, 5.37, 6.95], [8.22, 7.15, 1.18], [3.3, 4.21, 10.17], [8.81, 6.88, 8.94], [2.04, 6.47, 7.89], [5.41, 1.88, 3.42], [1.36, 8.81, 2.06], [5.08, 8.01, 2.6], [10.43, 0.16, 7.89], [5.42, 6.91, 9.67], [7.31, 9.68, 9.43], [9.49, 8.22, 4.32], [3.6, 9.91, 8.02], [7.92, 2.02, 6.03], [10.14, 3.96, 8.03], [1.63, 9.35, 5.74], [11.03, 9.2, 10.9], [11.06, 1.28, 11.29], [0.15, 4.22, 2.54], [4.0, 4.9, 5.52], [3.69, 10.81, 3.12], [1.54, 1.31, 5.1], [8.33, 4.54, 3.45]], "Ta": [[6.11, 3.94, 4.71], [1.64, 0.04, 7.48], [4.35, 0.89, 1.19], [1.95, 4.05, 4.3], [2.1, 5.05, 0.88], [7.68, 9.55, 5.56], [7.43, 8.57, 2.93], [6.83, 2.88, 1.38], [4.94, 9.25, 10.05], [3.82, 2.36, 5.99], [3.85, 5.89, 3.08], [6.67, 0.47, 10.7], [6.48, 2.86, 7.89], [0.92, 4.33, 9.27], [10.27, 1.05, 5.36], [8.44, 9.72, 0.38], [9.67, 9.25, 8.82], [0.75, 10.62, 3.75], [5.26, 7.23, 5.37], [9.18, 3.01, 10.25]], "W": [[2.45, 6.77, 5.59], [4.23, 3.52, 1.99], [11.35, 6.87, 9.18], [7.71, 11.23, 7.61], [6.13, 0.62, 5.44], [4.7, 4.9, 7.93], [2.91, 2.42, 8.48], [6.91, 7.81, 7.66], [7.78, 6.51, 4.95], [1.87, 8.89, 9.53], [2.96, 8.58, 3.81], [10.99, 1.61, 2.56], [2.17, 2.17, 11.01], [8.38, 2.07, 3.67], [10.31, 8.32, 2.06], [2.99, 6.59, 10.06], [9.62, 7.3, 6.71], [3.31, 7.94, 0.91], [0.09, 5.42, 6.41], [3.48, 10.98, 5.5], [4.87, 0.67, 7.98], [0.58, 2.71, 6.81], [8.89, 1.06, 1.0], [4.94, 2.47, 10.4], [10.42, 9.84, 6.08], [6.49, 5.86, 2.51], [5.13, 5.22, 0.18], [8.94, 4.25, 5.94], [1.17, 6.51, 2.91], [6.86, 0.05, 2.54], [9.33, 10.71, 3.26]]}}, "density": {"method": "The volume that VASP's r²SCAN gave after the learned potential's quench.", "known_error": "Against 31 measured amorphous metals it was 3% high on average, and its root-mean-square error in a change was 9%.", "g_per_cm3": 13.2}, "resistivity": {"method": "Calculated by the Kubo–Greenwood formula, in r²SCAN without spin, by our plane-wave PAW DFT code, at 500 eV on a shifted 3×3×3 mesh. The formula's delta function is broadened to a half-width of 0.1 eV at 1/e of its height. The conductivity is averaged over the axes. The structure is VASP's relaxed one, with no thermal motion, so the temperature enters only by the Fermi function. Spin–orbit coupling, localisation beyond the cell, and a real sample's impurities, voids and surfaces are left out.", "known_error": "It narrowly missed our bar on 93 measured amorphous metals with under 40% of Mn, Fe and Co. It was about 10% low on average, and the root-mean-square error of the logarithm was 26% (32% among films), against 53% for one constant. By a split made afterwards, the 71 that are based on transition metals give 21% against 28%, with 83% of clearly different pairs in the right order, where our bar is 85%. All ten that measure over 300 µΩ cm came out at 0.4 to 0.7 of that. Only one of the 93 held nitrogen, and none was a boride or phosphide of an early transition metal.", "cautions": ["Some of these results are doubtful; see the notes after them."], "at_300_k_microohm_cm": 207.0, "at_other_broadenings_microohm_cm": {"0.05 eV": 218.0, "0.2 eV": 204.0, "0.4 eV": 184.0}, "notes_on_the_results": {"cautions": ["In this cell, the program found no broadening at which the conductivity is level at 300 K.", "The ten checked alloys that were calculated at over 200 µΩ cm came out at 0.5 to 1.4 of their measured values, and mostly too low."]}}, "density_of_states": {"method": "Our sums over the same levels, in r²SCAN without spin, by our plane-wave PAW DFT code, each broadened by exp(−x²/s²) with s = 0.15 eV, and counting both spins.", "known_error": "It wasn't checked against measurements. A measured Sommerfeld coefficient is larger than the bare one, by the electrons' coupling to vibrations and spins.", "at_the_fermi_level_per_ev_and_atom": 0.54}, "run_times": ["r²SCAN ground state and Kubo–Greenwood sums in our DFT code (103 atoms): 256 s on 16 vCPUs (AMD EPYC)."]}